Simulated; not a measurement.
{"formula": "MnTi2NbO8", "space_group": "Cmmm", "property": "effective masses", "method": {"name": "r²SCAN+U without spin–orbit coupling or phonons, as the bare bands' conductivity masses, averaged over each edge's carriers at 300 K", "program": "Our DFT code and BoltzTraP2 26.3.1"}, "notes": ["A carrier's mass is the harmonic mean over directions.", "The distance to the next band is the least at one k-point, among the states within 0.1 eV of the edge.", "The moments are held in their order, which a real crystal may have lost at 300 K. Another order, even of nearly the same energy, can halve or double a heavy mass.", "These masses can depend strongly on the U, and with the same U two codes differed by a quarter in one of our tests. Real carriers in such a crystal may hop as small polarons, which are left out.", "The remaining notes are on the crystal's structure and ground state.", "In our tests on oxides, the gap in r²SCAN with a U missed measured ones by 0.5 eV on average, and was about as often too wide as too narrow.", "r²SCAN+U can choose the wrong magnetic order, or give one to a crystal that really has none."], "caution": "Some of these results are doubtful; see the notes after them.", "values": {"electron_mass_mₑ": 12, "electron_masses_by_direction_mₑ": {"along b": 9.4, "along a": 11, "along c": 18}, "electron_density_of_states_mass_mₑ": 11, "effective_density_of_conduction_states_at_300_K_per_cm3": 9.5e+20, "distance_to_the_next_conduction_band_of_its_spin_eV": 0.52, "hole_mass_mₑ": 3.9, "hole_masses_by_direction_mₑ": {"along b": 1.5, "along c": 17, "along a": 21}, "hole_density_of_states_mass_mₑ": 10, "effective_density_of_valence_states_at_300_K_per_cm3": 7.9e+20, "distance_to_the_next_valence_band_of_its_spin_eV": 0.63}, "structure": {"cell": {"a": 6.571, "b": 6.671, "c": 5.94}, "sites": [["Mn", "2a", 0, 0, 0], ["Ti", "4l", 0, 0.5, 0.2397], ["Nb", "2d", 0, 0, 0.5], ["O", "4i", 0, 0.3151, 0], ["O", "4j", 0, 0.3041, 0.5], ["O", "8o", 0.1953, 0, 0.2485]], "relaxed_in": "r²SCAN+U (U = 1.7 eV on Mn and 1.4 eV on Ti)", "starting_structure": "a calculated one from the Alexandria database"}, "ground_state": {"method": "r²SCAN+U", "program": "our DFT code", "energy_above_hull_meV_per_atom": 21, "magnetic_order": "antiferromagnetic"}, "repeats": [{"of": "a calculation of effective masses", "report": ["Carrier masses, on the structure that our DFT code relaxed, by BoltzTraP2 on VASP's bands in r²SCAN+U without spin–orbit coupling, whose gap is 1.48 eV. They are averaged over the carriers in all of a band edge's valleys at 300 K, with one relaxation time.", "Electrons: 5.44 mₑ along b, 7.31 along a and 11.9 along c, with a harmonic mean of 7.41. Their density-of-states mass, with all bands and valleys, is 7.21 mₑ. At the edge's own wavevector, the next band of its spin lies 0.57 eV higher. Among the states within 0.1 eV of the edge, that vertical distance falls to about 0.42 eV.", "Holes: 1.53 mₑ along b, 17.4 along c and 22.1 along a, with a harmonic mean of 3.96. Their density-of-states mass, with all bands and valleys, is 10.1 mₑ. At the edge's own wavevector, the next band of its spin lies 1.19 eV lower. Among the states within 0.1 eV of the edge, that vertical distance falls to about 0.64 eV.", "The magnetic cell is twice as large as the crystal's primitive cell. That folds the bands, so the next band can be the same one, brought from another wavevector.", "Each run chooses its own uniform k-mesh, which here has 216 points, so part of any difference from another run may be the mesh's.", "These masses can depend strongly on the U, and with the same U two codes differed by a quarter in one of our tests. Real carriers in such a crystal may hop as small polarons, which are left out.", "VASP can't search for the lowest filling of the d orbitals, so it was started from the one that our DFT code found, and kept that."], "run_times": {"this_calculation": ["Our DFT code, r²SCAN+U single point, 3 runs (24 atoms, spin-polarised): from 8 s (24 k-points, light settings) to 18 s (32 k-points) on 4 vCPUs (AMD EPYC), summing to 38 s.", "Our DFT code, r²SCAN+U single point (24 atoms, 144 k-points, spin-polarised): 20 s on 16 vCPUs (AMD EPYC).", "Our DFT code, r²SCAN+U search for the lowest filling of the orbitals, 2 runs (24 atoms, 12 k-points, spin-polarised, light settings): 5 to 7 s each on 4 vCPUs (AMD EPYC).", "BoltzTraP2, band interpolation and Boltzmann transport (24 atoms, 4 bands, 578 irreducible k-points): 7 s on 4 vCPUs (AMD EPYC)."]}}], "notes_on_the_results": {"notes": ["The gap of these bands, 1.42 eV, is well under HSE06's, 2.72, but HSE06 can overstate the gaps of such compounds, so either may be the nearer.", "The magnetic cell is twice as large as the crystal's primitive cell. That folds the bands, so the next band can be the same one, brought from another wavevector."], "on_the_method": {"known_error": "We have no test on magnets or on bands as narrow as its electrons' and holes', whose masses depend strongly on the functional and the U, and whose real carriers often hop as small polarons."}}, "run_times": {"this_property": ["Our DFT code, r²SCAN+U single point with band energies, 6 runs (24 atoms, 144 k-points, spin-polarised): from 14 s (bands at 2 k-points) to 73 s (bands at 320 k-points) on 16 vCPUs (AMD EPYC), summing to 4.8 min.", "BoltzTraP2, band interpolation and Boltzmann transport (24 atoms, 4 bands, 582 irreducible k-points): 7 s on 4 vCPUs (AMD EPYC).", "Together these used 77 vCPU-minutes."]}}